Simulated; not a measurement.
{"material": "amorphous Nb₀.₉Hf₀.₁O₂.₄₅ on Ge", "family": "amorphous insulators on silicon, germanium and other cubic channels", "design": {"channel": "Ge", "host": "Nb", "guest": "Hf", "share": 0.1, "nitrogen": 0}, "what": "one periodic stack of amorphous Nb₀.₉Hf₀.₁O₂.₄₅ and Ge(001), with two interfaces", "formula": "Hf4Nb32Ge88O104", "method": "A stack is periodic, with two abrupt interfaces on Ge(001), and has no native oxide, interlayer, hydrogen or fixed charge. The insulator has just enough extra anions to take the electrons of the faces' cut bonds. The insulator was melted and quenched between the faces by the learned potential PET-MAD, with every mass set to 25 u, under restraints that keep the channel whole, its back bonds free of anions, the anions apart and the film unpolarised. Then r²SCAN relaxed it for up to about eight steps at one k-point, with the channel's inner planes held, and lined up the two sides by the potentials at their atoms. The insulator's edges are medians over 6 cells of the glass alone, which PET-MAD quenched and r²SCAN relaxed. They are from PBE0 with 1/ε∞ of exact exchange, in one snapshot of PET-MAD's zero-point and 300 K vibrations. The channel's edges are HSE06's at r²SCAN's lattice, with the valence edge raised as spin–orbit coupling raises r²SCAN's. The code is our DFT code, but for the channel's lattice and spin–orbit shift and the glass's ε∞, which are VASP's.", "check_against_measurements": {"summary": "This method failed its check, against internal photoemission from one group on 12 channels and photoemission from seven groups on silicon. Between channels, a change in the insulator's conduction edge over the channel's valence edge was 0.68 eV off (root mean square), where 0.5 was allowed and predicting no change gives 0.70. A change of insulator was 0.69 eV off for electrons, against 0.64, and 0.87 for holes, against 0.92. Without silica, both were about twice as far off as predicting no change. Against internal photoemission, the conduction edges of insulators other than silica lay 0.5 eV too low on silicon, on average, and 0.5 eV too high on germanium. Barriers for holes were 0.7 eV too high on average, and Al₂O₃'s and HfO₂'s on silicon 0.9 to 2.3 eV too high. Nine of the alloy channels weren't compared, SiGe among them. The channel's gap, which the barrier for electrons subtracts, is unchecked, as are the density, the permittivity and the bonds.", "properties": {}}, "caveats": ["The potential feels no long-range field, and it sets where the ions near the interface end up, and so the interface's dipole. Melting eight pairs again in r²SCAN moved their mean barriers by up to 0.7 eV, and the standard errors leave that out.", "A stack has a gap if r²SCAN gives it over 0.3 eV at its one k-point. The others are averaged in, and the mean is unsound if they are the majority.", "By our own rule, a cell is partly crystallised if its cations' strongest Bragg peak is over half a perfect crystal's. Glassy ones have 0.15 to 0.4 of it, and some lie between.", "The hybrid's gaps of these glasses can miss those of real films by about 2 eV either way. Silica's is 9.9 eV against a measured 8.9 (Afanas'ev and Stesmans, 2000)."], "this_stack": {"electron_barrier_ev": 1.208, "hole_barrier_ev": 3.527, "r2scan_gap_at_one_k_point_ev": 0.483}, "mean_of_all_stacks": {"electron_barrier_ev": 1.353, "hole_barrier_ev": 3.382, "percent_with_a_gap": 100.0}, "partly_crystallised": false, "strongest_bragg_peak_of_the_cations": 0.29, "mean_atom_of_the_channel_faces": {"bonds_to_insulator_anions": 2.062, "bonds_to_insulator_cations": 0.0, "bonds_along_the_face": 0.0, "share_with_under_four_bonds": 0.062}, "largest_force_left_ev_angstrom": 0.413, "quench_ps": 13.8, "structure_from_learned_potential": {"lattice_angstrom": [[11.361, 0.0, 0.0], [0.0, 11.361, 0.0], [0.0, 0.0, 35.744]], "sites_fractional": [["Ge", 0.9874, 0.9941, 0.3958], ["Ge", 0.2733, 0.3322, 0.4228], ["Ge", 0.0224, 0.5363, 0.3967], ["Ge", 0.2222, 0.7535, 0.3939], ["Ge", 0.5088, 0.0328, 0.401], ["Ge", 0.731, 0.2439, 0.4084], ["Ge", 0.4981, 0.4955, 0.3904], ["Ge", 0.7069, 0.7002, 0.4032], ["Ge", 0.1393, 0.3747, 0.3643], ["Ge", 0.3569, 0.1407, 0.3599], ["Ge", 0.1078, 0.8756, 0.3522], ["Ge", 0.3696, 0.6339, 0.3578], ["Ge", 0.6255, 0.3603, 0.3564], ["Ge", 0.8645, 0.1345, 0.3612], ["Ge", 0.6203, 0.8719, 0.3645], ["Ge", 0.8629, 0.6238, 0.3586], ["Ge", 0.0031, 0.2498, 0.322], ["Ge", 0.25, 0.9999, 0.3184], ["Ge", 0.9886, 0.7431, 0.3166], ["Ge", 0.2505, 0.5005, 0.3193], ["Ge", 0.494, 0.2426, 0.3176], ["Ge", 0.7487, 0.9974, 0.3212], ["Ge", 0.5005, 0.7551, 0.3196], ["Ge", 0.7466, 0.4933, 0.3184], ["Ge", 0.125, 0.125, 0.2781], ["Ge", 0.375, 0.375, 0.2781], ["Ge", 0.125, 0.625, 0.2781], ["Ge", 0.375, 0.875, 0.2781], ["Ge", 0.625, 0.125, 0.2781], ["Ge", 0.875, 0.375, 0.2781], ["Ge", 0.625, 0.625, 0.2781], ["Ge", 0.875, 0.875, 0.2781], ["Ge", 0.0, 0.0, 0.2384], ["Ge", 0.25, 0.25, 0.2384], ["Ge", 0.0, 0.5, 0.2384], ["Ge", 0.25, 0.75, 0.2384], ["Ge", 0.5, 0.0, 0.2384], ["Ge", 0.75, 0.25, 0.2384], ["Ge", 0.5, 0.5, 0.2384], ["Ge", 0.75, 0.75, 0.2384], ["Ge", 0.125, 0.375, 0.1986], ["Ge", 0.375, 0.125, 0.1986], ["Ge", 0.125, 0.875, 0.1986], ["Ge", 0.375, 0.625, 0.1986], ["Ge", 0.625, 0.375, 0.1986], ["Ge", 0.875, 0.125, 0.1986], ["Ge", 0.625, 0.875, 0.1986], ["Ge", 0.875, 0.625, 0.1986], ["Ge", 0.0, 0.25, 0.1589], ["Ge", 0.25, 0.0, 0.1589], ["Ge", 0.0, 0.75, 0.1589], ["Ge", 0.25, 0.5, 0.1589], ["Ge", 0.5, 0.25, 0.1589], ["Ge", 0.75, 0.0, 0.1589], ["Ge", 0.5, 0.75, 0.1589], ["Ge", 0.75, 0.5, 0.1589], ["Ge", 0.125, 0.125, 0.1192], ["Ge", 0.375, 0.375, 0.1192], ["Ge", 0.125, 0.625, 0.1192], ["Ge", 0.375, 0.875, 0.1192], ["Ge", 0.625, 0.125, 0.1192], ["Ge", 0.875, 0.375, 0.1192], ["Ge", 0.625, 0.625, 0.1192], ["Ge", 0.875, 0.875, 0.1192], ["Ge", 0.995, 0.004, 0.0794], ["Ge", 0.2474, 0.2541, 0.0802], ["Ge", 0.9949, 0.5091, 0.078], ["Ge", 0.2439, 0.7537, 0.0812], ["Ge", 0.5032, 0.0033, 0.078], ["Ge", 0.7477, 0.2503, 0.0772], ["Ge", 0.5053, 0.4988, 0.08], ["Ge", 0.7494, 0.7506, 0.0771], ["Ge", 0.1307, 0.3881, 0.0413], ["Ge", 0.3761, 0.1359, 0.041], ["Ge", 0.1018, 0.8609, 0.0421], ["Ge", 0.3838, 0.6365, 0.0462], ["Ge", 0.6205, 0.3755, 0.0367], ["Ge", 0.8772, 0.1289, 0.0368], ["Ge", 0.6276, 0.8782, 0.0363], ["Ge", 0.8848, 0.6441, 0.0343], ["Ge", 0.0006, 0.275, 0.0002], ["Ge", 0.2473, 0.9882, 0.0138], ["Ge", 0.9883, 0.7822, 0.9797], ["Ge", 0.268, 0.5137, 0.0063], ["Ge", 0.4586, 0.2892, 0.9976], ["Ge", 0.7716, 0.9827, 0.997], ["Ge", 0.4665, 0.7795, 0.0013], ["Ge", 0.7694, 0.4891, 0.0008], ["O", 0.5807, 0.1797, 0.8904], ["O", 0.3577, 0.4034, 0.9853], ["O", 0.4115, 0.2602, 0.8479], ["O", 0.9186, 0.4304, 0.7295], ["O", 0.388, 0.6572, 0.5701], ["O", 0.7665, 0.7221, 0.447], ["O", 0.4835, 0.2378, 0.9525], ["Nb", 0.5275, 0.9268, 0.496], ["O", 0.7525, 0.6892, 0.8698], ["O", 0.0112, 0.8038, 0.7723], ["O", 0.946, 0.9772, 0.5046], ["O", 0.8163, 0.0707, 0.8152], ["Hf", 0.2889, 0.9017, 0.6626], ["O", 0.0187, 0.1397, 0.8253], ["O", 0.4406, 0.473, 0.8258], ["O", 0.4762, 0.049, 0.5276], ["Nb", 0.4811, 0.1427, 0.6615], ["O", 0.4577, 0.5358, 0.7163], ["O", 0.7493, 0.493, 0.9508], ["O", 0.0134, 0.763, 0.4886], ["O", 0.4416, 0.31, 0.6659], ["Nb", 0.8554, 0.4601, 0.7753], ["Nb", 0.7297, 0.8137, 0.5788], ["Nb", 0.3386, 0.7183, 0.5226], ["O", 0.1192, 0.8255, 0.9557], ["O", 0.1079, 0.547, 0.7117], ["Nb", 0.7155, 0.1356, 0.9164], ["O", 0.5691, 0.9884, 0.6714], ["Nb", 0.6304, 0.7507, 0.8366], ["O", 0.5054, 0.674, 0.8664], ["Nb", 0.6647, 0.0105, 0.7983], ["O", 0.7904, 0.0117, 0.8884], ["O", 0.6898, 0.4446, 0.7637], ["O", 0.411, 0.4071, 0.4217], ["O", 0.0362, 0.854, 0.5647], ["O", 0.5271, 0.1397, 0.6123], ["O", 0.2412, 0.4162, 0.7883], ["O", 0.7406, 0.2632, 0.9502], ["Nb", 0.8767, 0.3482, 0.9297], ["O", 0.9724, 0.0373, 0.7505], ["O", 0.6963, 0.7195, 0.9482], ["Hf", 0.8396, 0.849, 0.4771], ["O", 0.6103, 0.727, 0.6081], ["Nb", 0.4327, 0.2662, 0.9001], ["O", 0.6231, 0.1278, 0.415], ["O", 0.3366, 0.0784, 0.658], ["O", 0.4602, 0.5479, 0.6394], ["O", 0.612, 0.161, 0.792], ["Hf", 0.5152, 0.9912, 0.5803], ["O", 0.2103, 0.4699, 0.8646], ["Nb", 0.9314, 0.0426, 0.86], ["Nb", 0.382, 0.5631, 0.8648], ["O", 0.7702, 0.8325, 0.8103], ["Nb", 0.7866, 0.459, 0.6747], ["O", 0.0466, 0.5018, 0.7853], ["O", 0.8446, 0.6196, 0.7929], ["O", 0.6779, 0.9383, 0.4795], ["O", 0.1831, 0.0704, 0.9755], ["O", 0.5745, 0.7668, 0.7195], ["Nb", 0.1975, 0.0486, 0.9236], ["O", 0.9669, 0.894, 0.8459], ["Hf", 0.5995, 0.6008, 0.74], ["O", 0.8858, 0.3314, 0.805], ["O", 0.789, 0.7911, 0.5316], ["O", 0.0408, 0.476, 0.5191], ["O", 0.263, 0.3788, 0.7161], ["O", 0.0538, 0.0503, 0.8991], ["Nb", 0.2527, 0.0276, 0.445], ["O", 0.7292, 0.5862, 0.7034], ["Nb", 0.373, 0.4535, 0.6783], ["O", 0.5846, 0.9107, 0.8369], ["O", 0.9739, 0.5043, 0.4424], ["O", 0.197, 0.4027, 0.4598], ["Nb", 0.0771, 0.5652, 0.6593], ["O", 0.3408, 0.878, 0.9923], ["Nb", 0.1012, 0.5254, 0.4786], ["O", 0.1895, 0.0053, 0.4906], ["O", 0.1445, 0.8936, 0.6308], ["Nb", 0.558, 0.9262, 0.72], ["Nb", 0.1481, 0.5553, 0.8268], ["Nb", 0.1014, 0.9317, 0.7453], ["O", 0.699, 0.9669, 0.7488], ["O", 0.8939, 0.3929, 0.9907], ["O", 0.4415, 0.7798, 0.4861], ["O", 0.2157, 0.6191, 0.9738], ["O", 0.1528, 0.863, 0.7029], ["O", 0.906, 0.918, 0.429], ["Nb", 0.0345, 0.7839, 0.6144], ["Nb", 0.3829, 0.3302, 0.7994], ["O", 0.5935, 0.6737, 0.793], ["O", 0.2028, 0.0661, 0.7323], ["O", 0.0278, 0.6613, 0.8423], ["O", 0.4417, 0.9954, 0.4471], ["O", 0.9354, 0.6903, 0.9419], ["O", 0.9538, 0.4617, 0.6552], ["Nb", 0.639, 0.2636, 0.7428], ["O", 0.0046, 0.7127, 0.6646], ["O", 0.3539, 0.7409, 0.6597], ["O", 0.2558, 0.8624, 0.428], ["O", 0.6888, 0.9673, 0.5893], ["O", 0.2842, 0.9161, 0.9163], ["O", 0.4111, 0.8889, 0.6113], ["O", 0.2343, 0.4948, 0.6526], ["O", 0.1066, 0.6407, 0.6074], ["O", 0.0193, 0.2721, 0.9504], ["O", 0.5974, 0.5923, 0.4145], ["Nb", 0.3322, 0.0252, 0.7628], ["O", 0.6898, 0.0341, 0.9581], ["O", 0.493, 0.9686, 0.7722], ["O", 0.1159, 0.061, 0.4171], ["O", 0.4357, 0.7208, 0.9564], ["O", 0.6928, 0.3331, 0.6969], ["O", 0.8935, 0.4757, 0.9001], ["O", 0.7201, 0.4746, 0.6323], ["O", 0.5568, 0.85, 0.5444], ["Nb", 0.9212, 0.7573, 0.812], ["O", 0.2991, 0.1907, 0.4421], ["Nb", 0.9368, 0.1772, 0.7796], ["O", 0.8935, 0.9065, 0.9778], ["Nb", 0.7933, 0.6391, 0.9208], ["Nb", 0.2723, 0.7495, 0.9425], ["O", 0.2266, 0.9186, 0.7839], ["O", 0.2471, 0.8394, 0.5342], ["O", 0.2796, 0.6694, 0.8994], ["Nb", 0.0733, 0.8873, 0.5155], ["O", 0.2396, 0.6192, 0.4975], ["O", 0.4916, 0.3404, 0.7623], ["O", 0.133, 0.6406, 0.4157], ["O", 0.8608, 0.7916, 0.6093], ["O", 0.2901, 0.1773, 0.9083], ["O", 0.8558, 0.222, 0.8934], ["O", 0.3325, 0.171, 0.7866], ["O", 0.5429, 0.1545, 0.7168], ["O", 0.3833, 0.9373, 0.7146], ["Nb", 0.126, 0.4131, 0.7438], ["O", 0.7938, 0.2064, 0.751], ["Nb", 0.4504, 0.696, 0.618], ["O", 0.0588, 0.2629, 0.7537], ["O", 0.4247, 0.431, 0.9002], ["O", 0.283, 0.643, 0.824]]}, "structure_after_r2scan": {"lattice_angstrom": [[11.361, 0.0, 0.0], [0.0, 11.361, 0.0], [0.0, 0.0, 35.744]], "sites_fractional": [["Ge", 0.9873, 0.9925, 0.3962], ["Ge", 0.2753, 0.3371, 0.4249], ["Ge", 0.0277, 0.5345, 0.3952], ["Ge", 0.2264, 0.7524, 0.3883], ["Ge", 0.5181, 0.0326, 0.4003], ["Ge", 0.7369, 0.2447, 0.4123], ["Ge", 0.5012, 0.4932, 0.3892], ["Ge", 0.7132, 0.6936, 0.4013], ["Ge", 0.144, 0.3714, 0.3639], ["Ge", 0.3674, 0.1297, 0.3581], ["Ge", 0.1033, 0.8761, 0.351], ["Ge", 0.3742, 0.6305, 0.3561], ["Ge", 0.6332, 0.356, 0.3579], ["Ge", 0.8653, 0.137, 0.3626], ["Ge", 0.6253, 0.8706, 0.363], ["Ge", 0.8662, 0.6176, 0.3564], ["Ge", 0.0026, 0.2489, 0.3218], ["Ge", 0.2477, 0.9998, 0.3179], ["Ge", 0.9874, 0.7416, 0.3156], ["Ge", 0.2502, 0.4998, 0.3188], ["Ge", 0.497, 0.2467, 0.3181], ["Ge", 0.7523, 0.0011, 0.3212], ["Ge", 0.5022, 0.7553, 0.3187], ["Ge", 0.7438, 0.4905, 0.3175], ["Ge", 0.125, 0.125, 0.2781], ["Ge", 0.375, 0.375, 0.2781], ["Ge", 0.125, 0.625, 0.2781], ["Ge", 0.375, 0.875, 0.2781], ["Ge", 0.625, 0.125, 0.2781], ["Ge", 0.875, 0.375, 0.2781], ["Ge", 0.625, 0.625, 0.2781], ["Ge", 0.875, 0.875, 0.2781], ["Ge", 0.0, 0.0, 0.2384], ["Ge", 0.25, 0.25, 0.2384], ["Ge", 0.0, 0.5, 0.2384], ["Ge", 0.25, 0.75, 0.2384], ["Ge", 0.5, 0.0, 0.2384], ["Ge", 0.75, 0.25, 0.2384], ["Ge", 0.5, 0.5, 0.2384], ["Ge", 0.75, 0.75, 0.2384], ["Ge", 0.125, 0.375, 0.1986], ["Ge", 0.375, 0.125, 0.1986], ["Ge", 0.125, 0.875, 0.1986], ["Ge", 0.375, 0.625, 0.1986], ["Ge", 0.625, 0.375, 0.1986], ["Ge", 0.875, 0.125, 0.1986], ["Ge", 0.625, 0.875, 0.1986], ["Ge", 0.875, 0.625, 0.1986], ["Ge", 0.0, 0.25, 0.1589], ["Ge", 0.25, 0.0, 0.1589], ["Ge", 0.0, 0.75, 0.1589], ["Ge", 0.25, 0.5, 0.1589], ["Ge", 0.5, 0.25, 0.1589], ["Ge", 0.75, 0.0, 0.1589], ["Ge", 0.5, 0.75, 0.1589], ["Ge", 0.75, 0.5, 0.1589], ["Ge", 0.125, 0.125, 0.1192], ["Ge", 0.375, 0.375, 0.1192], ["Ge", 0.125, 0.625, 0.1192], ["Ge", 0.375, 0.875, 0.1192], ["Ge", 0.625, 0.125, 0.1192], ["Ge", 0.875, 0.375, 0.1192], ["Ge", 0.625, 0.625, 0.1192], ["Ge", 0.875, 0.875, 0.1192], ["Ge", 0.9988, 0.9985, 0.0789], ["Ge", 0.2503, 0.2518, 0.0804], ["Ge", 0.9948, 0.5073, 0.0784], ["Ge", 0.2465, 0.7501, 0.0812], ["Ge", 0.5078, 0.0011, 0.0776], ["Ge", 0.7479, 0.2491, 0.0769], ["Ge", 0.5077, 0.4955, 0.0802], ["Ge", 0.7544, 0.7454, 0.0776], ["Ge", 0.1334, 0.3868, 0.0419], ["Ge", 0.3815, 0.1364, 0.0408], ["Ge", 0.1153, 0.8618, 0.04], ["Ge", 0.3838, 0.6308, 0.0464], ["Ge", 0.6225, 0.3757, 0.0349], ["Ge", 0.8796, 0.1246, 0.0375], ["Ge", 0.6381, 0.8743, 0.0356], ["Ge", 0.8951, 0.6479, 0.034], ["Ge", 0.0008, 0.2716, 0.0035], ["Ge", 0.2634, 0.9855, 0.0125], ["Ge", 0.0189, 0.79, 0.9788], ["Ge", 0.271, 0.508, 0.0057], ["Ge", 0.4613, 0.2863, 0.9967], ["Ge", 0.7904, 0.9752, 0.9961], ["Ge", 0.4728, 0.7731, 0.0037], ["Ge", 0.7761, 0.4933, 0.0033], ["O", 0.5917, 0.1511, 0.8903], ["O", 0.3621, 0.4009, 0.9837], ["O", 0.4173, 0.2171, 0.8457], ["O", 0.9497, 0.3747, 0.7271], ["O", 0.3964, 0.6256, 0.5673], ["O", 0.7847, 0.7066, 0.4437], ["O", 0.478, 0.2228, 0.9523], ["Nb", 0.5349, 0.9144, 0.4906], ["O", 0.7877, 0.6607, 0.8655], ["O", 0.037, 0.7508, 0.7722], ["O", 0.9793, 0.9252, 0.5109], ["O", 0.8442, 0.0141, 0.8105], ["Hf", 0.3124, 0.8496, 0.6598], ["O", 0.0461, 0.0854, 0.8215], ["O", 0.4609, 0.4259, 0.8225], ["O", 0.5023, 0.0265, 0.5274], ["Nb", 0.5044, 0.0938, 0.6595], ["O", 0.4898, 0.4834, 0.7129], ["O", 0.7645, 0.5001, 0.9524], ["O", 0.0199, 0.7258, 0.4806], ["O", 0.4641, 0.2611, 0.6635], ["Nb", 0.8835, 0.4057, 0.773], ["Nb", 0.7532, 0.7632, 0.5767], ["Nb", 0.3666, 0.7229, 0.5227], ["O", 0.1462, 0.8282, 0.9488], ["O", 0.1326, 0.4984, 0.7092], ["Nb", 0.7349, 0.1328, 0.9156], ["O", 0.5949, 0.9384, 0.6679], ["Nb", 0.6564, 0.7014, 0.8337], ["O", 0.5355, 0.624, 0.8629], ["Nb", 0.6941, 0.9533, 0.793], ["O", 0.8233, 0.0115, 0.8869], ["O", 0.7171, 0.3881, 0.7611], ["O", 0.418, 0.4005, 0.4201], ["O", 0.074, 0.7641, 0.5583], ["O", 0.5488, 0.0924, 0.6103], ["O", 0.2605, 0.3666, 0.7868], ["O", 0.7376, 0.2612, 0.9498], ["Nb", 0.8811, 0.3486, 0.933], ["O", 0.0024, 0.9821, 0.7474], ["O", 0.7204, 0.7274, 0.94], ["Hf", 0.8558, 0.8252, 0.4765], ["O", 0.6283, 0.678, 0.6015], ["Nb", 0.4408, 0.2223, 0.8993], ["O", 0.6314, 0.1235, 0.4154], ["O", 0.3602, 0.0289, 0.6566], ["O", 0.4785, 0.4981, 0.6348], ["O", 0.6429, 0.1067, 0.7875], ["Hf", 0.5282, 0.9464, 0.5776], ["O", 0.2319, 0.4238, 0.8629], ["Nb", 0.9553, 0.9922, 0.8563], ["Nb", 0.4051, 0.5176, 0.8619], ["O", 0.7927, 0.7816, 0.8021], ["Nb", 0.8143, 0.404, 0.6732], ["O", 0.0689, 0.4527, 0.7823], ["O", 0.8663, 0.5628, 0.7924], ["O", 0.6912, 0.9124, 0.4796], ["O", 0.1983, 0.0527, 0.972], ["O", 0.6054, 0.7113, 0.7142], ["Nb", 0.212, 0.9924, 0.9231], ["O", 0.9755, 0.8363, 0.8469], ["Hf", 0.6297, 0.5484, 0.7376], ["O", 0.9148, 0.2791, 0.8027], ["O", 0.7968, 0.7465, 0.528], ["O", 0.0439, 0.4934, 0.5177], ["O", 0.2897, 0.3338, 0.7152], ["O", 0.0772, 0.0103, 0.8945], ["Nb", 0.2562, 0.0231, 0.4418], ["O", 0.7655, 0.5314, 0.7034], ["Nb", 0.3987, 0.4048, 0.6756], ["O", 0.614, 0.8615, 0.8332], ["O", 0.9802, 0.5041, 0.4408], ["O", 0.2058, 0.4236, 0.4591], ["Nb", 0.1003, 0.51, 0.6568], ["O", 0.3592, 0.8776, 0.9908], ["Nb", 0.101, 0.5472, 0.4774], ["O", 0.2013, 0.9668, 0.4855], ["O", 0.1654, 0.8413, 0.6277], ["Nb", 0.5857, 0.8706, 0.7154], ["Nb", 0.1706, 0.505, 0.8245], ["Nb", 0.1299, 0.8727, 0.7432], ["O", 0.7271, 0.9152, 0.7428], ["O", 0.8913, 0.3858, 0.9941], ["O", 0.4417, 0.7774, 0.4772], ["O", 0.22, 0.6148, 0.9728], ["O", 0.1775, 0.8019, 0.701], ["O", 0.9156, 0.9166, 0.432], ["Nb", 0.0612, 0.7276, 0.6115], ["Nb", 0.4028, 0.281, 0.7973], ["O", 0.6202, 0.6219, 0.7898], ["O", 0.2305, 0.0072, 0.7285], ["O", 0.0505, 0.6086, 0.8403], ["O", 0.4517, 0.9975, 0.4459], ["O", 0.9621, 0.6878, 0.9443], ["O", 0.98, 0.403, 0.6522], ["Nb", 0.6641, 0.213, 0.7412], ["O", 0.0219, 0.6564, 0.6606], ["O", 0.3689, 0.6863, 0.6564], ["O", 0.2714, 0.8692, 0.4186], ["O", 0.7, 0.9149, 0.5826], ["O", 0.3184, 0.8742, 0.9103], ["O", 0.4322, 0.8411, 0.6115], ["O", 0.2567, 0.4376, 0.6508], ["O", 0.1366, 0.5844, 0.6065], ["O", 0.0181, 0.2669, 0.9538], ["O", 0.6019, 0.5901, 0.4129], ["Nb", 0.3603, 0.9715, 0.7591], ["O", 0.7153, 0.0271, 0.956], ["O", 0.5231, 0.914, 0.7676], ["O", 0.1164, 0.0603, 0.4166], ["O", 0.4521, 0.7035, 0.9591], ["O", 0.7189, 0.2782, 0.6941], ["O", 0.9131, 0.4726, 0.9029], ["O", 0.7446, 0.4302, 0.6318], ["O", 0.532, 0.8101, 0.538], ["Nb", 0.9404, 0.7039, 0.8106], ["O", 0.2941, 0.1918, 0.4431], ["Nb", 0.9658, 0.1222, 0.7754], ["O", 0.9162, 0.909, 0.9756], ["Nb", 0.8243, 0.6353, 0.9203], ["Nb", 0.2993, 0.7236, 0.9383], ["O", 0.2566, 0.8637, 0.7811], ["O", 0.2809, 0.8449, 0.5385], ["O", 0.3137, 0.6264, 0.8988], ["Nb", 0.1063, 0.8317, 0.5124], ["O", 0.2377, 0.653, 0.4979], ["O", 0.5192, 0.2878, 0.7616], ["O", 0.1363, 0.6436, 0.4115], ["O", 0.8884, 0.7519, 0.6052], ["O", 0.3084, 0.1209, 0.9063], ["O", 0.8602, 0.2325, 0.8948], ["O", 0.3624, 0.118, 0.7819], ["O", 0.5674, 0.1054, 0.7139], ["O", 0.4106, 0.8802, 0.711], ["Nb", 0.1485, 0.3632, 0.7411], ["O", 0.8236, 0.1574, 0.7481], ["Nb", 0.4667, 0.6472, 0.6141], ["O", 0.0885, 0.2083, 0.7508], ["O", 0.4407, 0.3897, 0.8964], ["O", 0.3039, 0.5961, 0.8215]]}, "definitions": "The barrier for holes is the channel's valence edge less the insulator's, and that for electrons is the insulator's conduction edge less the channel's. By our own rule, the glass's valence edge passes over one filled level for every 20 anions, which in oxides usually puts it 0.2 to 0.7 eV under the highest, and with nitrogen can put it further. Its conduction edge passes over up to as many empty levels that are spread over fewer than ten atoms.", "run_times": ["r²SCAN and HSE06 on the channel's crystal in our DFT code (8 atoms): 44 s on 16 vCPUs (Intel Xeon).", "melt, quench and vibrations of the glass with PET-MAD, 6 runs (100 atoms): 1,700 to 2,120 s each on 4 vCPUs (AMD EPYC).", "r²SCAN relaxation of the glass in our DFT code, 6 runs (100 atoms): 446 to 1,122 s each on 16 vCPUs (AMD EPYC, Intel Xeon).", "levels of the glass in our DFT code, once with HSE06 and twice with dielectric-dependent PBE0, 6 runs (100 atoms): 338 to 763 s each on 16 vCPUs (AMD EPYC, Intel Xeon).", "melt and quench of the insulator on the channel with PET-MAD, 10 runs (228 atoms): 1,002 to 1,416 s each on 16 vCPUs (AMD EPYC).", "r²SCAN relaxation of the stack in our DFT code, 10 runs (228 atoms): 453 to 1,365 s each on 16 vCPUs (AMD EPYC, Intel Xeon)."]}